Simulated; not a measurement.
{"formula": "Tl3Pu2TiS6", "space_group": "C2/m", "property": "electric field gradients and quadrupole couplings", "method": {"name": "r²SCAN", "program": "dft", "known_error": "In our tests on 74 crystals, none a known magnet or with a U, 83 quadrupole couplings lay typically 10% from the measured ones, but small ones can be far off, and in four salts with nearly degenerate d orbitals Fe's Mössbauer splittings were mostly 1.6 to 3 times too large."}, "notes": ["The gradients are for atoms at rest. Vzz is the tensor's principal value of largest size. A coupling is the size of eQVzz/h, for the isotope's tabulated quadrupole moment Q (Stone, IAEA, INDC(NDS)-0833, 2021). A site's number counts its element's sites in the structure's order.", "Spin–orbit coupling is left out, which can move the gradients at and beside Tl and Pu. In our tests it moved some heavy elements' by next to nothing, and Bi's in Bi₂Se₃ by over half.", "We haven't compared a gradient at Tl1 and Tl2 with measurement, so the known error doesn't cover it.", "The gradients are those of the magnetic state, whose order, uneven filling of the orbitals or slight distortion can give a site a gradient or an asymmetry that the structure's symmetry forbids. Where it makes a site's atoms differ, the largest is given. An NQR line leaves out the hyperfine field of that order, which would split it.", "The remaining notes are on the crystal's structure and ground state.", "A partly filled 5f shell has several states in r²SCAN, and a calculation can end in one that is up to 0.1 eV per atom above the lowest, with another gap and another ranking of the magnetic orders.", "r²SCAN puts the filled 5f levels of plutonium too high and the empty ones too low, so the real gap may be much wider than r²SCAN's.", "r²SCAN can choose the wrong magnetic order, or give one to a crystal that really has none."], "caution": "Some of these results are doubtful; see the notes after them.", "values": {"sites": {"Tl1": {"Vzz_1e21_V_per_m2": -11.9, "asymmetry": 0.76}, "Tl2": {"Vzz_1e21_V_per_m2": -8.29, "asymmetry": 0.14}, "Pu": {"Vzz_1e21_V_per_m2": null}, "Ti": {"Vzz_1e21_V_per_m2": 6.17, "asymmetry": 0.31, "Vzz_axis": "towards a neighbouring S", "isotope": "49Ti", "quadrupole_coupling_size_MHz": 36.8, "highest_NQR_line_MHz": 7.81}, "S1": {"Vzz_1e21_V_per_m2": 2.1, "asymmetry": 0.47, "isotope": "33S", "quadrupole_coupling_size_MHz": 3.52, "highest_NQR_line_MHz": 1.82}, "S2": {"Vzz_1e21_V_per_m2": 2.18, "asymmetry": 0.85, "isotope": "33S", "quadrupole_coupling_size_MHz": 3.66, "highest_NQR_line_MHz": 2.04}}}, "structure": {"cell": {"a": 6.966, "b": 11.784, "c": 7.745, "beta": 106.36}, "sites": [["Tl", "2a", 0, 0, 0], ["Tl", "4g", 0, 0.33, 0], ["Pu", "4h", 0, 0.1679, 0.5], ["Ti", "2d", 0, 0.5, 0.5], ["S", "4i", 0.2621, 0, 0.6972], ["S", "8j", 0.2185, 0.3457, 0.6926]], "relaxed_in": "r²SCAN", "starting_structure": "a calculated one from the Alexandria database"}, "ground_state": {"method": "r²SCAN", "program": "dft", "energy_above_hull_meV_per_atom": 40, "magnetic_order": "ferromagnetic", "kind_of_order_is_decided_in_this_method": false}, "notes_on_the_results": {"notes": ["In 10²¹ V/m², Vzz comes out as +17.1 (asymmetry 0.69) at Pu. That isn't given as a value, since the f shell may be partly filled, and this calculation can't be relied on for which of its orbitals are filled.", "Where the asymmetry is near 1, Vzz's sign and axis say little.", "The remaining notes are on the crystal's structure and ground state.", "The ground state's moments on plutonium are the spins alone, without the orbital moments that spin–orbit coupling brings. The real moments on plutonium, and their order, may be quite different, or they may vanish.", "The magnetic order is undecided, since the lowest states are too close to rank with confidence."]}, "run_times": {"this_property": ["r²SCAN single point with electric field gradients (12 atoms, 160 k-points, spin-polarised): 35 s on 16 vCPUs (AMD EPYC)."]}}